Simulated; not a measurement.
{"formula": "RbInS2", "space_group": "C2/c", "property": "relaxed structure and ground state", "method": {"name": "r²SCAN+D3", "program": "dft", "in_general": "The crystal is relaxed with density functional theory in a plane-wave PAW code, using r²SCAN+D3, with spin. That is r²SCAN, a meta-GGA functional, with the D3(BJ) correction for dispersion forces. DFT starts from a learned potential's guess (PET-MAD or PET-OMat) where that lies near the starting structure, and from the starting structure too where the guess goes far. A few collinear magnetic orders are tried wherever a moment survives, and the relaxation keeps the starting symmetry unless such an order lowers it. All this is at 0 K, for perfectly ordered crystals, without zero-point energy, spin–orbit coupling or a Hubbard U. D3 adds an attraction between pairs of atoms, whose strength goes by their elements and their numbers of neighbours. It is used with Becke–Johnson damping and without its three-body term. D4 has one, but its pair terms differ too, since they depend on charges and have other fitted numbers. In the binding between layers, chains or molecules, that difference outweighed the triples in about half of 38 crystals that we compared. For some elements the pairs' strength can change abruptly with the number of neighbours, which put steps of up to 75 meV per atom in the energies of their measured crystals as we scaled the cells. Such steps turned up with Cr, Mn, Fe, Co, Ni, Ge, Mo, Tc, Ru, Pd, In, Sn, W, Re, Tl and Pb, though seldom with some of them."}, "notes": ["The dispersion term of r²SCAN+D3 can change abruptly with an atom's number of neighbours. As we scaled measured crystals' cells, this put steps of up to 5 meV per atom in the energies of some with In. We didn't check this crystal or its elements' references for such a step. One could make its cell and energy wrong."], "values": {"volume_Å3_per_atom": 29.48, "density_g_per_cm3": 3.72, "formation_energy_eV_per_atom": -1.189, "band_gap_eV": 2.74, "least_direct_gap_eV": 2.74, "magnetic_order": "none"}, "structure": {"cell": {"a": 11.088, "b": 11.088, "c": 15.597, "beta": 100.27}, "sites": [["Rb", "8f", 0.0349, 0.1875, 0.3873], ["Rb", "8f", 0.2157, 0.4383, 0.1132], ["In", "8f", 0.1016, 0.1883, 0.6593], ["In", "8f", 0.1468, 0.4367, 0.8409], ["S", "4e", 0, 0.4285, 0.25], ["S", "4e", 0, 0.9466, 0.25], ["S", "8f", 0.0467, 0.3128, 0.9391], ["S", "8f", 0.2032, 0.0627, 0.5625], ["S", "8f", 0.2408, 0.1877, 0.2496]], "relaxed_in": "r²SCAN+D3", "starting_structure": "a measured one from the Crystallography Open Database", "before_relaxation": {"space_group": "C2/c", "cell": {"a": 11.065, "b": 11.064, "c": 15.58, "beta": 100.24}, "sites": [["Rb", "8f", 0.0349, 0.1875, 0.3878], ["Rb", "8f", 0.2155, 0.4381, 0.1122], ["In", "8f", 0.1018, 0.1883, 0.6598], ["In", "8f", 0.1467, 0.4367, 0.8404], ["S", "4e", 0, 0.4285, 0.25], ["S", "4e", 0, 0.9464, 0.25], ["S", "8f", 0.0467, 0.3128, 0.938], ["S", "8f", 0.2034, 0.0625, 0.5638], ["S", "8f", 0.2412, 0.1878, 0.2498]]}}, "measured": ["Measured at an unlisted temperature: a = 11.065 Å, b = 11.064 Å, c = 15.580 Å and β = 100.24° (Huang et al., Journal of Solid State Chemistry 178, 2128, 2005; COD 1535651). The relaxed volume is 0.5% larger. In the measured cell, the relaxed fractional coordinates put every atom within 0.02 Å of its measured place."], "notes_on_the_results": {"notes": ["Relaxed RbInS₂: space group C2/c, 32 atoms in the primitive cell, 29.48 Å³ per atom, 3.72 g/cm³", "Neighbours: Rb1 has 8 S (6 at 3.31 to 3.40 and 2 at 3.99 to 4.00 Å) and 2 Rb at 3.91 and 3.93 Å. Rb2 has 8 S (6 at 3.32 to 3.48 and 2 at 3.99 to 4.02 Å), 2 Rb at 3.91 and 3.93 Å and 2 In at 4.01 Å. In1 and In2 have 4 S at 2.46 to 2.47 Å [InS₄ tetrahedron, angles 105 to 112°]. S1, S2 and S5 have 2 In at 2.46 Å (105° apart) and 4 Rb at 3.40 to 3.48 Å. S3 and S4 have 2 In at 2.46 to 2.47 Å (104 to 106° apart) and 4 Rb (2 at 3.31 to 3.33 and 2 at 3.99 to 4.02 Å). The shortest In–In distance is 3.89 Å.", "Formation energy: −1.189 eV per atom, from bcc Rb (space group Im-3m), fcc In (space group Fm-3m, not its usual form) and orthorhombic S₈ (space group Fddd).", "Magnetism: no moments survive from a start with parallel spins.", "Band gap (r²SCAN+D3): 2.74 eV, direct, at Γ. The valence bands are as high at a point near k = (0.13, 0.13, −0.04), to within 0.01 eV. Here k is in the reciprocal axes of the conventional cell."]}, "run_times": {"this_calculation": ["The learned potential PET-MAD, first guess at the structure, which DFT may not use (32 atoms): 13 s on 4 vCPUs (AMD EPYC).", "r²SCAN+D3 single point, 2 runs (32 atoms): 13 s (12 k-points, spin-polarised) and 18 s (48 k-points) on 16 vCPUs (Intel Xeon).", "r²SCAN+D3 relaxation (32 atoms, 12 k-points, 5 steps): 14 s on 16 vCPUs (Intel Xeon).", "r²SCAN+D3 single point with band energies, 5 runs (32 atoms, 12 k-points): from 7 s (bands at 6 k-points) to 36 s (bands at 8 k-points) on 16 vCPUs, summing to 1.7 min.", "s-dftd3, D3 dispersion energies at several volumes (32 atoms): 2 s on 4 vCPUs (Intel Xeon).", "Together these used 41 vCPU-minutes."]}}